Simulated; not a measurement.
{"formula": "ZnSbBO5", "space_group": "C2/c", "property": "phonon spectrum", "method": {"name": "harmonic phonons by finite displacements in r²SCAN", "program": "Our DFT code for the forces and phonopy 4.13 for the interpolation, with our own scripts for the force constants and sums", "known_error": "In our tests of r²SCAN, 11 of 136 crystals with a measured structure had an imaginary mode, and in 7 crystals whose lowest mode was at 20i to 73i cm⁻¹, VASP's lay within 9 cm⁻¹ of it."}, "notes": ["The force constants are from frozen waves at 6 distinct wavevectors, on a superlattice that is at least 10 Å across.", "The LO–TO splitting is from Born charges and ε∞ found by perturbation theory in our DFT code with r²SCAN.", "The optical frequencies at Γ are without the shift of the longitudinal modes.", "The zone's boundary is listed only where a wave doubles the cell.", "The dispersion's lines are in the reciprocal axes of the conventional cell, and run from Γ up to the wave that doubles the primitive cell. A point with * is interpolated, which is least sure for the lowest branches, and can make a real mode imaginary. At ζ = 0 the longitudinal modes have their shift for that direction.", "A negative frequency is an imaginary one.", "Wavevectors q are in the reciprocal axes of the conventional cell. After ≡ comes the shortest equivalent one.", "The values leave out spin–orbit coupling.", "The remaining notes are on the crystal's structure and ground state.", "The gap in r²SCAN is typically 20 to 30% too narrow, by our tests."], "caution": "Some of these results are doubtful; see the notes after them.", "values": {"has_imaginary_modes": true, "most_imaginary_frequency_cm-1": -84, "most_imaginary_at": "q = (1, 0, 0) ≡ (0, 1, 0)", "highest_frequency_cm-1": 1064, "optical_frequencies_at_gamma_cm-1": [-69, -15, 67, 74, 136, 166, 186, 187, 196, 224, 250, 286, 301, 303, 320, 328, 336, 364, 365, 388, 415, 427, 437, 448, 500, 530, 548, 634, 635, 642, 646, 676, 696, 705, 715, 718, 727, 791, 810, 833, 873, 916, 918, 947, 997], "highest_longitudinal_frequency_at_gamma_cm-1": 1064, "frequencies_at_zone_boundary_cm-1": {"q = (1, 0, 0) ≡ (0, 1, 0)": [-84, 24, 41, 99, 106, 156, 179, 196, 210, 214, 215, 224, 236, 257, 271, 281, 287, 298, 300, 327, 370, 373, 385, 395, 439, 442, 469, 508, 571, 586, 620, 624, 641, 641, 673, 695, 721, 727, 737, 746, 783, 814, 883, 884, 931, 946, 972, 1018], "q = (1/2, 1/2, 1/2)": [-60, -13, 58, 80, 107, 161, 169, 181, 182, 202, 206, 216, 220, 257, 258, 274, 297, 303, 330, 334, 345, 356, 393, 406, 431, 440, 485, 492, 558, 567, 618, 624, 640, 659, 684, 701, 706, 733, 737, 744, 795, 820, 855, 880, 924, 928, 957, 1057], "q = (1/2, 1/2, 0)": [-53, -48, 58, 84, 91, 109, 154, 188, 199, 206, 214, 215, 234, 238, 268, 275, 294, 308, 310, 318, 351, 389, 393, 404, 428, 447, 485, 494, 555, 567, 608, 640, 649, 657, 683, 701, 703, 729, 732, 741, 797, 815, 868, 877, 934, 939, 956, 1028], "q = (0, 0, 1/2)": [-40, -40, 62, 62, 106, 106, 119, 119, 182, 182, 206, 206, 238, 238, 288, 288, 303, 303, 332, 332, 389, 389, 405, 405, 427, 427, 482, 482, 540, 540, 625, 625, 656, 656, 691, 691, 704, 704, 734, 734, 818, 818, 865, 865, 917, 917, 1015, 1015], "q = (1, 0, 1/2) ≡ (0, 1, 1/2)": [-38, -38, 81, 81, 146, 146, 189, 189, 203, 203, 215, 215, 257, 257, 278, 278, 301, 301, 319, 319, 352, 352, 394, 394, 441, 441, 484, 484, 572, 572, 622, 622, 642, 642, 696, 696, 717, 717, 743, 743, 794, 794, 883, 883, 950, 950, 985, 985]}, "dispersion_cm-1": {"(ζ, 0, 0)": {"ζ = 0": [-69, 0, 0, 0, 8, 74, 104, 136, 166, 187, 196, 205, 224, 250, 286, 303, 304, 328, 336, 342, 364, 388, 413, 415, 427, 448, 463, 500, 530, 548, 634, 635, 646, 646, 676, 705, 706, 715, 718, 729, 810, 833, 873, 906, 916, 918, 976, 997], "ζ = 1/2*": [-57, -41, 45, 64, 113, 118, 165, 173, 183, 203, 205, 226, 228, 257, 271, 285, 286, 310, 319, 332, 363, 373, 400, 407, 431, 436, 470, 500, 549, 570, 611, 625, 646, 654, 678, 707, 718, 719, 728, 736, 796, 837, 876, 896, 912, 948, 970, 995], "ζ = 1": [-84, 24, 41, 99, 106, 156, 179, 196, 210, 214, 215, 224, 236, 257, 271, 281, 287, 298, 300, 327, 370, 373, 385, 395, 439, 442, 469, 508, 571, 586, 620, 624, 641, 641, 673, 695, 721, 727, 737, 746, 783, 814, 883, 884, 931, 946, 972, 1018]}, "(0, ζ, 0)": {"ζ = 0": [-69, -15, 0, 0, 0, 67, 74, 138, 166, 186, 187, 196, 224, 252, 286, 301, 306, 320, 331, 336, 364, 365, 388, 427, 432, 437, 448, 518, 530, 569, 635, 642, 646, 676, 683, 696, 705, 715, 718, 727, 791, 810, 833, 902, 916, 947, 997, 1038], "ζ = 1/2*": [-81, -35, 39, 77, 88, 146, 164, 173, 189, 196, 205, 211, 230, 236, 252, 286, 292, 303, 321, 338, 348, 380, 391, 414, 433, 445, 475, 503, 558, 567, 623, 640, 645, 662, 669, 686, 715, 722, 731, 740, 785, 826, 859, 890, 923, 941, 981, 1032], "ζ = 1": [-84, 24, 41, 99, 106, 156, 179, 196, 210, 214, 215, 224, 236, 257, 271, 281, 287, 298, 300, 327, 370, 373, 385, 395, 439, 442, 469, 508, 571, 586, 620, 624, 641, 641, 673, 695, 721, 727, 737, 746, 783, 814, 883, 884, 931, 946, 972, 1018]}, "(0, 0, ζ)": {"ζ = 0": [-69, 0, 0, 0, 30, 74, 94, 136, 166, 187, 187, 196, 250, 253, 286, 303, 317, 328, 336, 338, 364, 388, 400, 415, 427, 437, 448, 500, 530, 548, 634, 635, 642, 646, 676, 697, 705, 715, 718, 750, 810, 833, 851, 873, 916, 918, 997, 1028], "ζ = 1/4*": [-62, 12, 38, 61, 72, 86, 110, 133, 148, 196, 198, 201, 246, 250, 288, 288, 308, 319, 334, 335, 374, 395, 398, 410, 427, 432, 460, 496, 534, 546, 623, 634, 651, 651, 681, 698, 703, 710, 723, 746, 811, 828, 856, 871, 916, 918, 1003, 1024], "ζ = 1/2": [-40, -40, 62, 62, 106, 106, 119, 119, 182, 182, 206, 206, 238, 238, 288, 288, 303, 303, 332, 332, 389, 389, 405, 405, 427, 427, 482, 482, 540, 540, 625, 625, 656, 656, 691, 691, 704, 704, 734, 734, 818, 818, 865, 865, 917, 917, 1015, 1015]}}, "density_of_states": {"bin_width_cm-1": 100, "percent_of_modes": [6, 11, 16, 13, 10, 5, 12, 10, 7, 6, 2], "percent_imaginary": 3.4}, "mean_frequency_cm-1": null, "zero_point_energy_meV_per_atom": null, "vibrational_entropy_J_per_K_mol_atoms": null, "isochoric_heat_capacity_J_per_K_mol_atoms": null}, "structure": {"cell": {"a": 6.552, "b": 7.883, "c": 7.088, "beta": 116.46}, "sites": [["Zn", "4e", 0, 0.3478, 0.25], ["Sb", "4a", 0, 0, 0], ["B", "4e", 0, 0.6785, 0.25], ["O", "4e", 0, 0.107, 0.25], ["O", "8f", 0.1009, 0.2198, 0.64], ["O", "8f", 0.172, 0.4455, 0.9002]], "relaxed_in": "r²SCAN", "starting_structure": "a calculated one from the Alexandria database"}, "ground_state": {"method": "r²SCAN", "program": "our DFT code", "energy_above_hull_meV_per_atom": 87, "magnetic_order": "none"}, "notes_on_the_results": {"notes": ["There are imaginary modes at 6 of the 6 wavevectors that were calculated. The lowest calculated mode is 84i cm⁻¹ at the zone-boundary point q = (1, 0, 0) ≡ (0, 1, 0). It has 83% of its kinetic energy on Zn and 14% on O, and moves the atoms mostly along c. Zn moves furthest. So the crystal would distort at 0 K, unless zero-point motion prevents it. Heat can make such a structure stable, which harmonic phonons can't show.", "The sums over the modes don't count as values, since they need every mode to be real. With every imaginary mode, which is 3.4% of all, taken as a real one of the same size, the sums over the zone give a mean frequency of 468 cm⁻¹, a zero-point energy of 87.0 meV per atom, and at 298 K an entropy of 16.7 and a heat capacity of 16.4 J/(K·mol of atoms). The lowest gap in the spectrum runs from 518 to 530 cm⁻¹."]}, "run_times": {"this_property": ["Our DFT code, r²SCAN single point (16 atoms, 128 k-points): 24 s on 4 vCPUs (Intel Xeon).", "Our DFT code, r²SCAN single point, 122 runs: from 7 s (16 atoms, 128 k-points) to 52 s (32 atoms, 64 k-points) on 16 vCPUs, summing to 45 min.", "Our DFT code, r²SCAN DFPT permittivity and Born charges with their ground state (16 atoms, 63 k-points, further k-points of its own for the field's response): 19 s on 16 vCPUs (Intel Xeon).", "phonopy, phonon spectrum and thermal properties from given force constants (16 atoms): 17 s on 4 vCPUs (Intel Xeon).", "phonopy, phonon density of states from given force constants (16 atoms): 7 s on 4 vCPUs (Intel Xeon).", "phonopy, phonon dispersion from given force constants (16 atoms): 1 s on 4 vCPUs (Intel Xeon).", "Together these used 12 vCPU-hours."]}}